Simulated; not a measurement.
{"formula": "FePd3", "space_group": "Pm-3m", "property": "relaxed structure and ground state", "method": {"name": "PBEsol", "program": "dft", "in_general": "The crystal is relaxed with density functional theory in a plane-wave PAW code, using PBEsol, a GGA functional, with spin. DFT starts from a learned potential's guess (PET-MAD or PET-OMat) where that lies near the starting structure, and from the starting structure too where the guess goes far. A few collinear magnetic orders are tried wherever a moment survives, and the relaxation keeps the starting symmetry unless such an order lowers it. All this is at 0 K, for perfectly ordered crystals, without zero-point energy, spin–orbit coupling, a Hubbard U or long-range dispersion forces."}, "values": {"volume_Å3_per_atom": 14.01, "density_g_per_cm3": 11.12, "formation_energy_eV_per_atom": -0.077, "band_gap_eV": 0.0, "magnetic_order": "ferromagnetic", "net_spin_moment_μB_per_formula_unit": 4.28, "largest_atomic_spin_moment_μB": 3.29}, "structure": {"cell": {"a": 3.827}, "sites": [["Fe", "1a", 0, 0, 0], ["Pd", "3c", 0, 0.5, 0.5]], "relaxed_in": "PBEsol", "starting_structure": "a calculated one from the Materials Project", "before_relaxation": {"space_group": "Pm-3m", "cell": {"a": 3.865}, "sites": [["Fe", "1a", 0, 0, 0], ["Pd", "3c", 0, 0.5, 0.5]]}}, "notes_on_the_results": {"notes": ["Relaxed FePd₃: space group Pm-3m, 4 atoms in the primitive cell, 14.01 Å³ per atom, 11.12 g/cm³", "Neighbours: Fe has 12 Pd at 2.71 Å [cuboctahedron]. Pd has 4 Fe at 2.71 Å and 8 Pd at 2.71 Å [cuboctahedron]. The shortest Fe–Fe distance is 3.83 Å.", "Formation energy: −0.077 eV per atom, from hcp Fe (space group P6_3/mmc, antiferromagnetic in PBEsol, unlike the real metal; PBEsol puts this form 37 meV per atom lower than bcc Fe) and fcc Pd (space group Fm-3m).", "Magnetism: ferromagnetic, with a net moment of 4.28 μB per formula unit (μ₀M = 0.891 T). The moments within atomic spheres, whose radii are about 0.4 of each atom's shortest bond and so grow with it, are Fe 3.29, Pd 0.36 μB.", "This is the lowest state found from seven collinear starts. On the structure relaxed from parallel spins, rougher runs with fewer k-points give the states these energies in meV per Fe, by the share of Fe–Fe pairs that are opposed: parallel, 0; 1/3 at 3.83 Å, +38; 2/3 at 3.83 Å, +43; 1/6 at 3.83 Å, +58; all at 3.83 Å, +144. With each relaxed and with the full k-points, the best other state lies 40 meV per Fe higher. The list leaves out the state without moments, which lies at +1302.", "Band gap (PBEsol): none, so it is a metal. The density of states at the Fermi level, averaged over about 0.1 eV, is 0.71 per eV per atom. Its spin polarisation is 43%, in favour of the minority spin."]}, "run_times": {"this_calculation": ["PBEsol single point, 11 runs: from 4 s (4 atoms, 256 k-points, spin-polarised) to 22 s (8 atoms, 810 k-points, spin-polarised) on 4 vCPUs, summing to 87 s.", "PBEsol relaxation, 2 runs (4 atoms, spin-polarised): 6 s (686 k-points, 5 steps) and 11 s (3,456 k-points, 4 steps) on 4 vCPUs (AMD EPYC).", "PBEsol relaxation (8 atoms, 810 k-points, spin-polarised, 5 steps): 12 s on 16 vCPUs (AMD EPYC).", "PBEsol single point (4 atoms, 9×9×9 k-mesh, spin-polarised, light settings): 3 s on 4 vCPUs (AMD EPYC).", "PBEsol single point with band energies (4 atoms, 3,456 k-points, bands at 140 k-points, spin-polarised): 9 s on 4 vCPUs (AMD EPYC).", "Together these used 11 vCPU-minutes."]}}